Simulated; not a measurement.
{"formula": "Ir4CuB3", "space_group": "Pmmm", "property": "plasma frequency and Fermi velocity", "method": {"name": "r²SCAN", "program": "The DFT code and BoltzTraP2 26.3.1", "known_error": "In our tests on 28 metals, its plasma frequencies missed the measured ones by 13% in the median and were mostly too high, most of all in the magnets Fe and FeSn, at 1.7 and 2.6 times the measured."}, "notes": ["BoltzTraP2 interpolated the bands from 572 irreducible k-points. The sums over the Fermi surface are at 300 K, without spin–orbit coupling. The plasma frequency is Drude's, unscreened. All electrons are taken to have one mean free path λ, which isn't calculated. Correlations that make electrons heavier are left out."], "structure": {"cell": {"a": 2.793, "b": 2.825, "c": 22.863}, "sites": [["Ir", "2q", 0, 0, 0.3083], ["Ir", "2r", 0, 0.5, 0.4196], ["Ir", "2s", 0.5, 0, 0.1956], ["Ir", "2t", 0.5, 0.5, 0.0818], ["Cu", "1a", 0, 0, 0], ["Cu", "1d", 0.5, 0, 0.5], ["B", "2q", 0, 0, 0.119], ["B", "2r", 0, 0.5, 0.2398], ["B", "2s", 0.5, 0, 0.3797]], "relaxed_in": "r²SCAN", "starting_structure": "a calculated one, made by putting other elements into a structure from the Materials Project or the Crystallography Open Database and relaxing it with the learned potential PET-OMat"}, "values": {"plasma_frequency_eV": 5.3, "rms_fermi_velocity_1e5_m_per_s": 6.18, "resistivity_times_mean_free_path_1e-16_ohm_m2": 11.6, "lowest_plasma_frequency_eV": 2.67, "highest_plasma_frequency_eV": 6.58, "resistivity_times_mean_free_path_along_best_axis_1e-16_ohm_m2": 7.6, "resistivity_times_mean_free_path_along_worst_axis_1e-16_ohm_m2": 47.8}, "ground_state": {"method": "r²SCAN", "program": "dft", "energy_above_hull_meV_per_atom": 8, "magnetic_order": "none"}, "notes_on_the_results": {"notes": ["The plasma frequency is 6.58 eV along b, 5.82 along a and 2.67 along c, with a root mean square of 5.30. On their own k-mesh, these sums have 0.32 states per eV and atom at the Fermi level.", "The resistivity times λ is 7.60 × 10⁻¹⁶ Ω m² along b, 9.37 along a and 47.8 along c, with a harmonic mean of 11.6."]}, "run_times": {"this_property": ["r²SCAN single point with band energies, 5 runs (16 atoms, 242 k-points): from 14 s (bands at 108 k-points) to 31 s (bands at 572 k-points) on 16 vCPUs (AMD EPYC), summing to 2.0 min.", "BoltzTraP2, band interpolation and Boltzmann transport, 3 runs (16 atoms, 14 bands): from 7 s (108 irreducible k-points) to 10 s (572 irreducible k-points) on 4 vCPUs (AMD EPYC), summing to 25 s.", "Together these used 33 vCPU-minutes."]}}